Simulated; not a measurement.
{"formula": "AgHfO(AsO4)", "space_group": "C2/c", "property": "refractive index and optical absorption", "method": {"name": "r²SCAN by independent particles, moved to HSE06's gap, without excitons, local fields, phonons or spin–orbit coupling", "program": "dft", "known_error": "In our tests on 54 crystals with direct gaps over 1.2 eV, it missed the refractive index measured below the gap by 3% on average, while Abbe numbers were about a quarter too high, and absorption near the edge was often only half the measured."}, "notes": ["The onsets share the error of HSE06's gap. In our tests on nine compounds of Cu with an early transition metal, HSE06 was usually too wide, by 0.3 eV on average, and in two such oxides of Ag it was within 0.25.", "The remaining notes are on the crystal's structure and ground state.", "r²SCAN puts Cu's and Ag's filled d levels too high, so such a compound's gap is typically 0.8 to 1.5 eV too narrow, and can close."], "values": {"refractive_index_at_long_wavelengths": 1.88, "electronic_permittivity": 3.55, "refractive_index_at_589_nm": 1.92, "refractive_index_at_589_nm_by_polarisation": {"perpendicular to the bc plane": 1.87, "along b": 1.9, "along c": 1.97}, "birefringence_at_long_wavelengths": 0.096, "birefringence_at_589_nm": 0.105, "abbe_number": 39, "onset_of_direct_absorption_at_1_per_μm_eV": 4.39, "onset_above_band_gap_eV": 0.68, "onset_of_direct_absorption_at_10_per_μm_eV": 5.52, "direct_absorption_at_589_nm_per_μm": 0, "efficiency_of_an_ideal_solar_cell_0.5_μm_thick_by_direct_absorption_percent": 0.0}, "structure": {"cell": {"a": 7.156, "b": 8.985, "c": 7.628, "beta": 115.67}, "sites": [["Ag", "4e", 0, 0.3226, 0.25], ["Hf", "4a", 0, 0, 0], ["As", "4e", 0, 0.6762, 0.25], ["O", "4e", 0, 0.0709, 0.25], ["O", "8f", 0.0878, 0.2169, 0.6196], ["O", "8f", 0.1858, 0.4387, 0.9025]], "relaxed_in": "r²SCAN", "starting_structure": "a calculated one from the Alexandria database"}, "ground_state": {"method": "r²SCAN", "program": "dft", "energy_above_hull_meV_per_atom": 22, "magnetic_order": "none"}, "notes_on_the_results": {"notes": ["Every transition is moved up by 1.24 eV, which makes the least direct gap 3.71 eV, as in HSE06. That is also its band gap.", "The transition across r²SCAN's least direct gap, at Γ, is weak: its Kane energy 2|p|²/m is 0.03 eV, as a mean over polarisations. The first transition at that point whose mean Kane energy is 1 eV or more lies 2.30 eV higher.", "Direct absorption that is under 1 per μm, but can still matter in a thick piece, begins at the least direct gap of 3.71 eV.", "Some polarisation reaches 1 per μm at 4.25 eV, and at 5.04 eV all of them do, a spread of 0.80 eV. The first polarisation lies nearly perpendicular to the bc plane and the last along b, 90° apart.", "Up to 11 eV, the mean ε₂, smoothed, has a peak of 4.9 at 8.8 eV."]}, "run_times": {"this_property": ["HSE06 single point with band energies (16 atoms, 45 k-points, bands at 5 k-points): 30 s on 16 vCPUs (AMD EPYC).", "r²SCAN single point with independent-particle optics, 2 runs (16 atoms, 100 k-points): 25 s (1 k-point for the optics, 34 empty bands) and 10 min (58 empty bands) on 4 vCPUs (AMD EPYC).", "Together these used 51 vCPU-minutes."]}}